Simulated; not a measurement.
{"formula": "Y5PdAl4", "space_group": "P4/mmm", "property": "Bader charges", "method": {"name": "r²SCAN, with Bader's analysis of the density", "program": "our DFT code", "known_error": "In our tests on over 100 crystals, our DFT code's and VASP's mean charges of an element differed by 0.01 e in the median, and by about 0.3 e at most, in perchlorates, where our DFT code's match a calculation with all the electrons."}, "notes": ["Sites are numbered by element in the order of the structure's list, and are given only where an element's atoms differ by 0.05 e or more.", "A Bader charge is not an oxidation state: in a salt it's usually smaller, and in an alloy it also counts how the atoms share the space.", "Our own script averages the atoms' charges, and gives any maximum of the density on a bond between two like atoms of a non-metal or metalloid to those atoms.", "Electrons between the atoms, as in an electride, count as an atom's unless the density has a maximum there."], "values": {"mean_charges_e": {"Y": 1.41, "Pd": -1.75, "Al": -1.33}, "charges_of_unlike_sites_e": {"Y1": 1.34, "Y2": 1.34, "Y3": 1.52}, "mean_basin_volumes_Å3": {"Y": 17.2, "Pd": 28.4, "Al": 28.9}}, "structure": {"cell": {"a": 3.578, "c": 17.968}, "sites": [["Y", "1a", 0, 0, 0], ["Y", "2g", 0, 0, 0.2025], ["Y", "2g", 0, 0, 0.4059], ["Pd", "1d", 0.5, 0.5, 0.5], ["Al", "2h", 0.5, 0.5, 0.101], ["Al", "2h", 0.5, 0.5, 0.3035]], "relaxed_in": "r²SCAN", "starting_structure": "a calculated one from the Alexandria database"}, "ground_state": {"method": "r²SCAN", "program": "our DFT code", "energy_above_hull_meV_per_atom": 41, "magnetic_order": "none"}, "run_times": {"this_property": ["Our DFT code, r²SCAN single point with Bader charges (10 atoms, 392 k-points): 15 s on 4 vCPUs (AMD EPYC)."]}}